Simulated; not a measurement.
{"material": "amorphous SiO₂/largely crystalline HfO₂ with an oxide layer of 75% Cs and 25% Ga", "family": "dipole layers between amorphous silica and largely crystalline hafnia", "design": {"dopant": "Ga", "codopant": "Cs", "share": 75}, "added_cations_1e14_per_cm2": {"Cs": 5.44, "Ga": 1.81}, "method": "Learned potentials made this structure. NEP89 quenched the two films, and PET-MAD relaxed them, and then, with every mass set to 25 u, melted the middle of the stack at 5000 K, held it at 3200 K for 4.5 ps, cooled it to 1400 K in 9 ps and then to 100 K, and relaxed it. r²SCAN at 500 eV (PAW, Γ point, dipole correction) then relaxed it for up to 12 steps, towards 0.12 eV/Å. Atoms tagged 0 stayed where the potentials put them, and those tagged 2 moved as one body. The undoped stacks' and crystalline oxides' values were calculated beforehand in the DFT code, with the same PAW files. A threshold shift is the vacuum step of a blank, which is the same stack with a layer of HfO₂, less this stack's.", "check_against_measurements": "This method missed its check: for six elements, differences between mean shifts were 0.32 V off, where 0.25 was allowed and predicting no change gives 0.44. That supports a large change's direction, and not its size. The other quantities are unchecked. No measured shift was compared for Cs. No measured shift was compared for Ga.", "limits": "There is no silicon channel, gate metal or fixed charge, and the layer was put at the interface by hand. The potentials have no explicit long-range electrostatics. PET-MAD's energies favour large dipoles more than r²SCAN's do, so it probably exaggerates differences between layers. The slab's free faces can set its gap. The melt's height is fixed by an assumed volume for each oxide, which the added thickness mostly repeats.", "note": "This is one small glass. Its step scatters from glass to glass by 0.6 to 1.2 V, depending on the layer, so only the mean of many is a prediction. A state's shares are as the DFT code divides it among the atoms, and another division would give other shares.", "zero_of_the_shifts": "The blank only adds HfO₂ to HfO₂, which should shift nothing, yet its vacuum step lies 0.26 ± 0.05 V from that of the stack with no layer, for an unknown cause. So the zero of these shifts is unsure by about that much, and those from the blank were mostly more negative than the measured ones.", "threshold_shift_of_all_cells_V": {"mean": -1.679, "standard_error": 0.126, "cells": 123, "mean_from_the_stack_with_no_layer": -1.419}, "r2SCAN": {"vacuum_step_hafnia_less_silica_eV": -0.899, "slab_gap_eV": 3.601, "highest_filled_state_shares": {"O": 0.94, "Si": 0.05, "Hf": 0.0, "Cs": 0.01, "Ga": 0.0}, "lowest_empty_state_shares": {"O": 0.4, "Si": 0.0, "Hf": 0.6, "Cs": 0.0, "Ga": 0.0}, "threshold_shift_V": -0.396, "largest_force_left_eV_per_angstrom": 0.092, "dopants": {"Cs": {"effective_coordination_number": 5.59, "oxygen_bond_angstrom": 3.156, "share_of_its_oxygens_on_Si": 0.64, "share_of_its_oxygens_on_Hf": 0.36}, "Ga": {"effective_coordination_number": 3.94, "oxygen_bond_angstrom": 1.833, "share_of_its_oxygens_on_Si": 0.43, "share_of_its_oxygens_on_Hf": 0.43}}, "Si_O_Si_bridges": 44, "oxygens_on_one_Si": 8, "O_O_bonds": 0}, "structure_from_the_learned_potentials": {"cell_angstrom": [10.5, 10.5, 30.0], "elements": "O O Si O O O O Si O O O Si O O O Si O Si Si O O O O O O O Si O Si Si O O O Si O O Si O Si O Si O O O O Si O O Si O Si O O O O Si O O Si O O Si Si O O Si Si O Si Si O O O O Hf O O O O O O O O O Hf Hf O Hf Hf O O Hf O Hf O O O Hf O Hf Hf O O O O O O Hf Hf O O O Hf Hf O O Hf O Hf O O Hf O O O Hf O O O O Hf Hf O Hf O O O Hf O O O O Hf Hf O Cs Cs Ga Cs O O O Ga O Cs Cs Cs O", "tags": "10001001100001100100101100100110101011111001100111110011100001001111001122121112221222121112211211212121222122111212121122221221111222112111212111111111111111", "positions_angstrom": [[6.274, 9.071, 9.855], [10.329, 9.98, 5.431], [3.38, 1.358, 6.134], [6.757, 5.049, 8.328], [1.038, 9.7, 9.773], [6.169, 8.656, 5.631], [4.841, 9.188, 7.813], [2.264, 0.146, 10.403], [5.938, 3.361, 12.92], [3.032, 5.545, 5.206], [8.821, 7.913, 5.507], [7.364, 7.682, 6.174], [7.902, 3.769, 6.359], [7.347, 8.082, 13.006], [1.35, 3.119, 12.829], [0.332, 0.782, 6.249], [10.494, 8.426, 7.539], [4.176, 2.062, 9.109], [10.331, 9.633, 8.628], [9.469, 2.91, 8.355], [7.066, 3.336, 10.132], [4.723, 3.605, 8.955], [5.361, 5.965, 13.358], [5.346, 0.948, 9.396], [10.488, 4.592, 6.651], [1.016, 7.548, 5.24], [10.385, 3.339, 9.653], [3.54, 8.05, 5.868], [9.413, 3.357, 6.794], [6.02, 4.914, 12.401], [7.361, 1.2, 13.725], [0.295, 0.471, 7.853], [9.518, 4.345, 10.579], [10.304, 8.426, 5.909], [1.826, 0.446, 11.941], [1.853, 0.997, 5.814], [8.592, 0.97, 12.658], [8.343, 7.734, 10.521], [0.823, 1.811, 12.191], [6.328, 2.39, 17.519], [8.168, 3.759, 11.229], [9.912, 2.078, 5.927], [6.963, 6.157, 5.87], [5.413, 5.18, 10.865], [1.009, 4.433, 9.121], [3.625, 4.202, 5.972], [1.872, 6.428, 7.371], [8.424, 10.079, 11.876], [7.699, 8.521, 9.27], [3.598, 9.655, 10.161], [5.986, 4.373, 9.577], [8.51, 2.346, 11.838], [3.558, 1.579, 7.741], [3.666, 2.724, 5.282], [10.156, 1.044, 13.145], [4.994, 9.853, 9.282], [2.926, 1.643, 10.068], [4.324, 0.111, 5.667], [2.386, 6.914, 5.888], [5.187, 4.408, 6.339], [7.48, 7.823, 7.774], [8.615, 8.4, 12.077], [4.714, 9.126, 6.212], [2.556, 3.998, 7.195], [10.043, 7.965, 12.601], [5.04, 1.854, 16.661], [6.712, 2.713, 14.268], [0.353, 2.077, 10.554], [6.7, 4.818, 6.716], [1.29, 4.928, 7.607], [5.366, 2.333, 15.126], [8.782, 9.731, 9.021], [6.408, 5.697, 24.73], [1.158, 8.451, 22.969], [3.194, 3.328, 19.132], [1.15, 5.724, 22.778], [1.472, 4.331, 18.973], [3.185, 8.497, 17.231], [2.613, 1.604, 20.114], [4.662, 8.453, 22.958], [4.66, 0.478, 22.773], [6.408, 0.447, 24.725], [5.0, 0.259, 16.528], [2.906, 5.699, 24.724], [9.911, 9.571, 23.267], [8.156, 1.734, 24.362], [3.002, 4.472, 21.131], [8.157, 6.983, 24.36], [1.118, 0.368, 20.653], [4.666, 9.936, 19.177], [5.079, 8.416, 14.858], [4.658, 1.736, 24.356], [4.657, 3.202, 22.967], [4.475, 0.666, 20.699], [7.731, 5.139, 18.642], [9.908, 8.136, 24.794], [4.773, 7.446, 19.291], [9.803, 8.573, 19.175], [6.406, 8.139, 24.781], [4.624, 5.975, 20.648], [4.658, 6.988, 24.351], [7.427, 6.518, 15.5], [6.406, 2.888, 24.791], [6.418, 8.311, 17.512], [1.154, 3.199, 22.966], [9.905, 5.694, 24.73], [8.164, 8.448, 22.969], [7.789, 6.839, 17.339], [9.903, 4.318, 23.26], [9.904, 2.886, 24.787], [6.379, 7.17, 21.106], [9.789, 4.624, 21.15], [6.36, 8.662, 19.649], [2.904, 4.319, 23.26], [9.905, 9.657, 21.152], [2.911, 8.138, 24.781], [3.071, 8.563, 19.171], [9.911, 0.446, 24.739], [8.409, 0.738, 20.654], [2.61, 6.903, 20.308], [2.905, 2.888, 24.787], [2.911, 9.571, 23.256], [8.163, 0.472, 22.782], [4.659, 5.723, 22.774], [10.264, 6.897, 20.125], [1.156, 1.735, 24.359], [2.912, 0.447, 24.723], [4.957, 2.427, 20.039], [7.703, 2.388, 20.007], [6.398, 10.157, 21.105], [6.418, 3.539, 19.132], [6.408, 4.32, 23.261], [8.154, 3.195, 22.967], [1.155, 6.985, 24.358], [10.182, 1.544, 20.124], [8.206, 9.973, 19.118], [8.155, 5.722, 22.778], [1.135, 5.467, 20.578], [6.454, 4.645, 21.047], [2.936, 9.736, 21.134], [1.153, 0.476, 22.778], [1.143, 9.504, 19.088], [6.414, 9.571, 23.256], [8.13, 5.882, 20.662], [8.026, 7.507, 19.408], [9.749, 3.078, 17.581], [8.036, 10.452, 16.199], [6.315, 7.251, 14.239], [9.948, 5.187, 14.046], [7.892, 3.448, 14.975], [7.658, 4.991, 12.149], [9.502, 7.861, 17.301], [4.834, 8.935, 16.556], [3.705, 2.512, 17.36], [1.201, 9.136, 14.746], [4.832, 0.033, 12.97], [1.85, 6.621, 11.153], [4.67, 4.763, 19.009]]}, "structure_after_r2SCAN": {"cell_angstrom": [10.5, 10.5, 30.0], "elements": "O O Si O O O O Si O O O Si O O O Si O Si Si O O O O O O O Si O Si Si O O O Si O O Si O Si O Si O O O O Si O O Si O Si O O O O Si O O Si O O Si Si O O Si Si O Si Si O O O O Hf O O O O O O O O O Hf Hf O Hf Hf O O Hf O Hf O O O Hf O Hf Hf O O O O O O Hf Hf O O O Hf Hf O O Hf O Hf O O Hf O O O Hf O O O O Hf Hf O Hf O O O Hf O O O O Hf Hf O Cs Cs Ga Cs O O O Ga O Cs Cs Cs O", "tags": "10001001100001100100101100100110101011111001100111110011100001001111001122121112221222121112211211212121222122111212121122221221111222112111212111111111111111", "positions_angstrom": [[6.28, 9.058, 9.859], [10.329, 9.98, 5.431], [3.38, 1.358, 6.134], [6.757, 5.049, 8.328], [1.054, 9.682, 9.757], [6.169, 8.656, 5.631], [4.841, 9.188, 7.813], [2.281, 0.124, 10.396], [5.869, 3.129, 12.962], [3.032, 5.545, 5.206], [8.821, 7.913, 5.507], [7.364, 7.682, 6.174], [7.902, 3.769, 6.359], [7.175, 7.888, 12.98], [1.286, 3.044, 12.834], [0.332, 0.782, 6.249], [10.494, 8.426, 7.539], [4.182, 2.056, 9.11], [10.331, 9.633, 8.628], [9.469, 2.91, 8.355], [7.093, 3.283, 10.078], [4.723, 3.605, 8.955], [5.351, 5.7, 13.486], [5.359, 0.944, 9.374], [10.488, 4.592, 6.651], [1.016, 7.548, 5.24], [10.393, 3.288, 9.657], [3.54, 8.05, 5.868], [9.413, 3.357, 6.794], [6.0, 4.691, 12.474], [7.369, 1.04, 13.784], [0.295, 0.471, 7.853], [9.527, 4.221, 10.658], [10.304, 8.426, 5.909], [1.834, 0.391, 11.936], [1.853, 0.997, 5.814], [8.562, 0.812, 12.678], [8.294, 7.636, 10.525], [0.804, 1.726, 12.18], [6.313, 2.122, 17.594], [8.162, 3.59, 11.244], [9.912, 2.078, 5.927], [6.963, 6.157, 5.87], [5.452, 5.065, 10.932], [0.987, 4.416, 9.118], [3.625, 4.202, 5.972], [1.872, 6.428, 7.371], [8.365, 9.895, 11.957], [7.698, 8.484, 9.287], [3.618, 9.641, 10.161], [6.007, 4.342, 9.585], [8.418, 2.111, 11.748], [3.558, 1.579, 7.741], [3.666, 2.724, 5.282], [10.134, 0.939, 13.111], [5.006, 9.847, 9.282], [2.938, 1.626, 10.071], [4.324, 0.111, 5.667], [2.386, 6.914, 5.888], [5.187, 4.408, 6.339], [7.48, 7.823, 7.774], [8.498, 8.221, 12.125], [4.714, 9.126, 6.212], [2.556, 3.998, 7.195], [9.896, 7.758, 12.709], [5.019, 1.585, 16.748], [6.642, 2.508, 14.327], [0.367, 2.001, 10.526], [6.7, 4.818, 6.716], [1.29, 4.928, 7.607], [5.32, 2.066, 15.199], [8.796, 9.69, 9.068], [6.41, 5.388, 24.863], [1.16, 8.142, 23.102], [3.193, 3.017, 19.27], [1.151, 5.414, 22.911], [1.488, 4.045, 19.091], [3.175, 8.201, 17.368], [2.616, 1.296, 20.26], [4.664, 8.144, 23.091], [4.662, 0.168, 22.906], [6.41, 0.138, 24.858], [4.997, -0.015, 16.625], [2.907, 5.389, 24.857], [9.912, 9.262, 23.4], [8.158, 1.425, 24.495], [3.004, 4.151, 21.261], [8.158, 6.674, 24.493], [1.12, 0.053, 20.786], [4.666, 9.628, 19.305], [5.042, 8.145, 14.988], [4.66, 1.426, 24.489], [4.658, 2.892, 23.1], [4.479, 0.356, 20.828], [7.721, 4.838, 18.74], [9.909, 7.826, 24.927], [4.772, 7.135, 19.433], [9.8, 8.265, 19.312], [6.407, 7.829, 24.914], [4.625, 5.655, 20.779], [4.659, 6.678, 24.484], [7.456, 6.364, 15.581], [6.407, 2.579, 24.924], [6.403, 8.027, 17.639], [1.155, 2.889, 23.1], [9.907, 5.384, 24.863], [8.166, 8.139, 23.102], [7.785, 6.568, 17.444], [9.905, 4.008, 23.393], [9.906, 2.577, 24.92], [6.39, 6.851, 21.235], [9.79, 4.318, 21.282], [6.362, 8.345, 19.784], [2.906, 4.01, 23.393], [9.903, 9.342, 21.28], [2.913, 7.828, 24.914], [3.074, 8.252, 19.314], [9.913, 0.136, 24.872], [8.406, 0.425, 20.782], [2.615, 6.591, 20.454], [2.907, 2.578, 24.92], [2.912, 9.261, 23.389], [8.165, 0.163, 22.915], [4.661, 5.414, 22.907], [10.271, 6.581, 20.242], [1.158, 1.425, 24.492], [2.914, 0.137, 24.856], [4.965, 2.107, 20.147], [7.705, 2.059, 20.086], [6.4, 9.838, 21.239], [6.42, 3.232, 19.238], [6.41, 4.01, 23.394], [8.156, 2.885, 23.1], [1.156, 6.676, 24.491], [10.182, 1.23, 20.275], [8.208, 9.665, 19.244], [8.157, 5.413, 22.911], [1.139, 5.158, 20.711], [6.466, 4.32, 21.167], [2.939, 9.423, 21.261], [1.155, 0.167, 22.911], [1.143, 9.189, 19.224], [6.416, 9.261, 23.389], [8.135, 5.564, 20.785], [8.028, 7.192, 19.524], [9.784, 2.788, 17.714], [8.0, 10.202, 16.284], [6.295, 7.022, 14.322], [9.93, 4.953, 14.206], [7.78, 3.311, 15.031], [7.642, 4.75, 12.245], [9.5, 7.584, 17.423], [4.818, 8.661, 16.694], [3.685, 2.217, 17.47], [1.191, 8.796, 14.929], [4.864, -0.266, 13.034], [1.633, 6.456, 11.286], [4.669, 4.449, 19.14]]}, "run_times": ["melt and quench of 2 cells with the learned potential PET-MAD, 64 runs (158 atoms): 3,193 to 6,081 s each on 4 vCPUs (AMD EPYC).", "r²SCAN relaxation, 125 runs (158 atoms): 126 to 1,366 s each on 16 vCPUs (AMD EPYC, Intel Xeon).", "HSE06 single point, 4 runs (158 atoms): 643 to 978 s each on 16 vCPUs (AMD EPYC, Intel Xeon)."]}